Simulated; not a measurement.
{"formula": "ZnTiO3", "space_group": "R-3", "property": "surface energy and band edges", "of": {"face": "(1 0 -1 4)", "termination": "O, with 2 O at 0.73 Å beneath it as cut"}, "method": {"name": "r²SCAN on a slab, with HSE06 for the band edges that are marked so", "program": "dft", "known_error": "In our tests on ten faces, ionisation energies were on average 0.4 eV off in HSE06 and 0.8 in r²SCAN, and up to 1.1 and 1.7 too low (MgO), and seven faces' affinities 0.3 and 0.4 eV off on average, and up to 0.9 and 1.2; the surface energy is untested."}, "notes": ["The band edges are the crystal's own, and leave out the face's states in the gap.", "The cut breaks 15.9 Zn–O (2.02 to 2.23 Å) and 5.3 Ti–O (2.09 Å) bonds per nm², for the two new faces together.", "The slab is bare and stoichiometric. A learned potential (PET-OMat) chose its cut and starting positions, from which r²SCAN relaxed it, with its middle held. A reconstruction may have been missed.", "The remaining notes are on the crystal's structure and ground state.", "In a wide-gap oxide of Ti, V, Nb, Ta, Mo or W, the gap in r²SCAN is typically 0 to 15% below the measured edge of absorption, by our tests."], "caution": "The crystal's structure or ground state is in some doubt; see the notes after the results.", "values": {"surface_energy_J_per_m2": 0.93, "ionisation_energy_eV": 7.55, "electron_affinity_eV": 4.07, "ionisation_energy_hse06_eV": 8.35, "electron_affinity_hse06_eV": 3.58, "gap_at_face_eV": 3.34, "filled_surface_states_above_valence_top_eV": 0.14, "tensile_surface_stress_averaged_over_directions_N_per_m": 2.2, "outer_atoms_move_out_from_slab_middle_A": {"O": -0.05}}, "structure": {"cell": {"a": 5.071, "c": 13.872}, "sites": [["Zn", "6c", 0, 0, 0.1393], ["Ti", "6c", 0, 0, 0.3541], ["O", "18f", 0.0164, 0.3702, 0.9209]], "relaxed_in": "r²SCAN", "starting_structure": "a calculated one from the Materials Project", "slab": {"atoms": 60, "thickness_A": 16.3, "surface_cell": {"a": 5.07, "b": 7.46, "gamma": 90.0}}}, "ground_state": {"method": "r²SCAN", "program": "dft", "energy_above_hull_meV_per_atom": 9, "magnetic_order": "none"}, "notes_on_the_results": {"notes": ["The remaining notes are on the crystal's structure and ground state.", "Only estimates put some other structures of this formula higher, so one may still be lower. They rest partly on a stored DFT result in the DFT code's r²SCAN, and partly on structures that a learned potential relaxed, and DFT didn't."]}, "run_times": {"this_property": ["The learned potential PET-OMat, screening and relaxations of candidate slabs, 3 runs (at most 128 atoms): from 51 s (1 face) to 5.0 min (14 faces) on 16 vCPUs, summing to 7.8 min.", "r²SCAN relaxation in a fixed cell, 6 runs (cell with vacuum): from 29 s (50 atoms, 16 k-points, 4 steps) to 6.4 min (60 atoms, 8 k-points, 6 steps) on 16 vCPUs, summing to 16 min.", "r²SCAN single point, 6 runs: from 9 s (10 atoms, 108 k-points) to 46 s (40 atoms, 6 k-points, cell with vacuum) on 4 vCPUs (Intel Xeon), summing to 2.4 min.", "r²SCAN single point, 6 runs (cell with vacuum): from 14 s (60 atoms, 6 k-points) to 56 s (90 atoms, 8 k-points) on 16 vCPUs, summing to 3.4 min.", "r²SCAN single point with band energies, 3 runs (cell with vacuum): from 23 s (50 atoms, 16 k-points, bands at 14 k-points) to 7.0 min (90 atoms, 8 k-points, bands at 22 k-points) on 16 vCPUs (AMD EPYC), summing to 8.2 min.", "r²SCAN single point with band energies (10 atoms, 4×4×4 k-mesh, bands at 1 k-point): 6 s on 4 vCPUs (Intel Xeon).", "HSE06 single point with band energies (10 atoms, 4×4×4 k-mesh, bands at 4 k-points): 30 s on 16 vCPUs (AMD EPYC).", "HSE06 single point, 3 runs (cell with vacuum): from 36 s (30 atoms, 9 k-points) to 18 min (60 atoms, 6 k-points) on 16 vCPUs (AMD EPYC), summing to 22 min.", "Together these used 16 vCPU-hours.", "These runs were for 3 cuts of its faces together."]}}